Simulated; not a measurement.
{"formula": "PdAu3", "space_group": "Pm-3m", "property": "the formation energy and the cohesive energy", "method": {"name": "the RPA on formation and cohesion, starting from the crystal as relaxed in r²SCAN", "program": "VASP 6.6.1", "as_run": ["VASP calculated the energy by the RPA, with exact exchange, on r²SCAN's orbitals, for the structure that r²SCAN relaxed, and moved no atom."], "by_quantity": ["formation energy, cohesive energy: RPA"], "in_general": "Exact exchange plus correlation in the random-phase approximation (RPA), on r²SCAN's orbitals, for the relaxed crystal, its elements and most free atoms, without vibrations. It takes metals and magnets. In our tests it missed 41 measured formation enthalpies by 0.05 eV per atom on average, and r²SCAN by 0.07. Twelve light insulators' cohesive energies were 0.1 to 0.4 eV per atom below the measurements in Goldzak et al. (2022). VASP gives the exchange and correlation energies. In a second check, our DFT code repeats them for the crystal and most elements, but no free atom. Our own scripts combine and extrapolate runs with several cutoffs, k-meshes, boxes and frozen cores.", "caveats": ["The error is judged from the changes with the k-mesh and from tests against a second program. The cohesive energy's error also has an allowance for the free atoms, which is largest, and partly a guess, for an open d shell. Both errors leave out the RPA's own error.", "The RPA's orbitals, r²SCAN's and not PBEsol's, were chosen here partly because they matched measured energies and volumes slightly better, in tests that may have included this crystal.", "It usually exists as a random alloy. This is an ordered model of it, of the Cu₃Au type."]}, "notes": ["VASP calculated the energy by the RPA, with exact exchange, on r²SCAN's orbitals, for the structure that r²SCAN relaxed, and moved no atom.", "The error is judged from the changes with the k-mesh and from tests against a second program. The cohesive energy's error also has an allowance for the free atoms, which is largest, and partly a guess, for an open d shell. Both errors leave out the RPA's own error. Between two forms of one formula the elements cancel, which usually leaves an error of 0.01 to 0.025 eV per atom. The calculations went as far as 125 k-points for PdAu₃, with reduced cutoffs on the finest mesh."], "values": {"formation_energy_by_the_RPA_in_eV_per_atom": -0.07, "cohesive_energy_by_the_RPA_in_eV_per_atom": 3.43}, "structure": {"cell": {"a": 4.067}, "sites": [["Pd", "1a", 0, 0, 0], ["Au", "3c", 0, 0.5, 0.5]], "relaxed_in": "r²SCAN", "starting_structure": "a calculated one from the Materials Project"}, "notes_on_the_results": {"notes": ["Formation energy by the RPA: −0.07 ± 0.03 eV per atom, from fcc Pd (space group Fm-3m) and fcc Au (space group Fm-3m), whose energies were found beforehand. Solid Pd and Au are as r²SCAN+rVV10 relaxed them.", "r²SCAN itself gives a formation energy of −0.087 eV per atom.", "Cohesive energy by the RPA: 3.43 ± 0.09 eV per atom, from free atoms, without zero-point motion. For comparison, it gives 3.57 for fcc Pd and 3.29 for fcc Au, in eV per atom.", "r²SCAN itself gives a cohesive energy of 3.68 eV per atom. On the same structure as the RPA, exact exchange alone gives 0.4 eV per atom."], "on_the_method": {"uncertainty_of_the_calculation": {"formation energy": "0.03 eV per atom", "cohesive energy": "0.09 eV per atom"}}}, "run_times": {"this_calculation": ["Choice of k-meshes: 1 s on 4 vCPUs (AMD EPYC).", "VASP, r²SCAN ground state (4 atoms, 18×18×18 k-mesh): 2.2 min on 16 vCPUs (AMD EPYC).", "VASP, RPA@r²SCAN total energy with its ground state (4 atoms, 3×3×3 k-mesh, 460 eV cutoff, all bands, 307 eV response cutoff): 7.6 min on 32 vCPUs (Intel Xeon).", "VASP, RPA@r²SCAN total energy at reduced cutoffs with its ground state, 2 runs (4 atoms, 380 eV cutoff, bands to 213 eV, 145 eV response cutoff): 82 s (3×3×3 k-mesh) and 4.8 min (4×4×4 k-mesh) on 16 vCPUs.", "VASP, RPA@r²SCAN total energy at reduced cutoffs with its ground state (4 atoms, 5×5×5 k-mesh, 380 eV cutoff, bands to 213 eV, 145 eV response cutoff): 6.4 min on 32 vCPUs (Intel Xeon).", "Together these used 9.7 vCPU-hours."]}}